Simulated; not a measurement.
{"formula": "ScSb3Te6", "space_group": "R-3m", "property": "point defect", "of": {"defect": "Sc on Sb's site"}, "method": {"name": "r²SCAN+rVV10 supercell at one k-point, searched from several starting structures in PBEsol, corrected for its size, and set against HSE06's band edges, with the energies of the states that are stable or nearly so from a larger supercell of 120 atoms", "program": "VASP 6.6.1, with our DFT code for the band edges and the permittivity, and pydefect 0.10.1 for the correction", "known_error": "This sort of defect wasn't checked systematically, but donors' levels deeper than 0.1 eV were 0.4 eV from measured ones on average, and anion vacancies' 0.6 eV; formation energies were 0.5 eV off for Schottky and Frenkel pairs, nearly all in halides, and a like calculation of neutral oxygen vacancies was 0.8 eV off; those tests had no larger supercell."}, "notes": ["Charges from +2 to −2 were calculated, in a supercell of 60 atoms whose images lie 11.5 Å apart. There, at one mean-value k-point, away from Γ, VASP relaxed 30 defect structures with PBEsol, and then, with r²SCAN+rVV10, the best at each charge that the defect held. A relaxation stops, often at its first step in the second functional, once it is predicted to gain under 4 meV more in the first or 8 meV in the second, and that gain is counted. One that runs out of steps may have up to 50 meV left. The size correction (after Kumagai and Oba) uses a static permittivity of 17 to 76 by axis.", "Where Sc has a partly filled d or f shell, its levels are less sure, since r²SCAN misplaces such a shell.", "An electron that might trap itself beside it wasn't sought. Only the nearest neighbours are listed, so longer bonds may be left out.", "The remaining notes are on the crystal's structure and ground state.", "Without spin–orbit coupling, a narrow gap in r²SCAN+rVV10 of a compound of Sb, Te, Hg or Tl can be too wide as well as too narrow."], "structure": {"cell": {"a": 8.486, "c": 31.159}, "sites": [["Sc", "6c", 0, 0, 0.3897], ["Sb", "18h", 0.166, 0.834, 0.9348], ["Te", "3a", 0, 0, 0], ["Te", "6c", 0, 0, 0.2133], ["Te", "9e", 0.5, 0, 0], ["Te", "18h", 0.1575, 0.8425, 0.5524]], "relaxed_in": "r²SCAN+rVV10", "starting_structure": "an ordered model of a disordered alloy, made by putting other elements into a structure from the Materials Project or the Crystallography Open Database and relaxing it with the learned potential PET-OMat"}, "values": {"host_band_gap_eV": 0.98, "stable_charges": [0], "transition_levels": [], "formation_energy_with_fermi_level_at_valence_band_top_eV": {"0": 0.08}, "formation_energy_with_fermi_level_in_mid_gap_eV": 0.08, "growth_for_these_energies": {"favours_the_defect": "most", "chemical_potentials_from_elements_at_0_K_eV": {"Sc": -3.28, "Sb": 0.0}, "in_equilibrium_with": ["the phases into which the crystal would decompose, in its place", "solid Sc₂Te₃ from the Materials Project"]}}, "ground_state": {"method": "r²SCAN+rVV10", "program": "our DFT code", "energy_above_hull_meV_per_atom": 8, "magnetic_order": "none"}, "notes_on_the_results": {"notes": ["Aligned by the mean electrostatic potential, HSE06's valence-band top lies 0.12 eV below r²SCAN+rVV10's, and its conduction-band bottom 0.17 eV above r²SCAN+rVV10's, whose gap is 0.69 eV with the supercell's settings. These values leave out spin–orbit coupling, which narrows the ground state's gap by 0.08 eV. Unless it is said below, a deep level stays put while those edges move, so its depth changes by that edge's shift.", "With r²SCAN+rVV10, VASP also relaxed the states that are stable or nearly so in a larger supercell, of 120 atoms whose images lie 16.6 Å apart, and corrected them likewise. That changed their energies by −0.14 eV at 0. The results include those changes, while the structures and any other state's energy are the first cell's. Counting from the valence-band top, the first cell alone gave no level in the gap. A still larger cell might move the formation energy by up to as much again, either way.", "The defect is neutral at every Fermi level, with no level in the gap.", "At a charge of 0, it has 6 Te at 2.93 to 3.03 Å, where Sb had 6 Te at 2.94 to 3.19 Å.", "These energies put the crystal 8 meV per atom above its competing phases of other formulas, which is within the functional's error, so it is taken as level with them, which narrows the chemical potentials' range or fixes them."]}, "run_times": {"this_property": ["Our DFT code, r²SCAN single point (20 atoms, 16 k-points): 10 s on 4 vCPUs (AMD EPYC).", "Our DFT code, r²SCAN single point (20 atoms, 108 k-points): 12 s on 16 vCPUs (AMD EPYC).", "Our DFT code, r²SCAN single point with band energies, 2 runs (20 atoms, 49 k-points): 12 s (bands at 19 k-points) and 15 s (bands at 39 k-points) on 16 vCPUs (AMD EPYC).", "Our DFT code, r²SCAN single point with band energies (20 atoms, 36 k-points, bands at 4 k-points): 14 s on 4 vCPUs (AMD EPYC).", "Our DFT code, HSE06 single point with band energies (20 atoms, 25 k-points, bands at 4 k-points): 2.4 min on 32 vCPUs (AMD EPYC).", "Our DFT code, r²SCAN DFPT Γ-point phonons, permittivity and Born charges with their ground state (20 atoms, 49 k-points, 196-point k-mesh for the density and further k-points of its own for the field's response): 9.3 min on 16 vCPUs (AMD EPYC).", "pydefect, finite-size charge corrections, 29 runs: 2 to 3 s each on 4 vCPUs (AMD EPYC), summing to 62 s.", "Its runs, timed or not, include those on the perfect crystal, and any on an element, but not those behind its hull of competing phases."]}}